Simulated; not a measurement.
{"formula": "C15H14N2O4", "space_group": "C2/c", "property": "spin–orbit splittings at the band edges", "method": {"name": "r²SCAN with spin–orbit coupling", "program": "dft", "known_error": "In our tests on 11 semiconductors with no atom heavier than tellurium, r²SCAN's split-off energies were typically 5% under the measured ones (in Carrier and Wei, arXiv:cond-mat/0403409), while its gaps are usually too narrow, and its spin splittings have had only one test against measurement (Sakano et al., arXiv:1205.3005)."}, "notes": ["The bands, and so the gap, were made self-consistent with spin–orbit coupling, with no atom moved.", "The crystal has an inversion, which with time reversal keeps every level twofold, so no band's spins are split.", "Coordinates of k are in the reciprocal axes of the conventional cell.", "The remaining notes are on the crystal's structure and ground state.", "In a crystal of molecules, the gap in r²SCAN+rVV10 was typically 35 to 45% narrower than by G₀W₀ in our tests."], "structure": {"cell": {"a": 23.613, "b": 4.776, "c": 11.444, "beta": 99.91}, "sites": [["C", "4e", 0, 0.086, 0.25], ["C", "8f", 0.0161, 0.0833, 0.8617], ["C", "8f", 0.0846, 0.4158, 0.9456], ["C", "8f", 0.129, 0.381, 0.4241], ["C", "8f", 0.1469, 0.3503, 0.3148], ["C", "8f", 0.1528, 0.2047, 0.5168], ["C", "8f", 0.1881, 0.1502, 0.3039], ["C", "8f", 0.2098, 0.0124, 0.9023], ["H", "8f", 0.0194, 0.2144, 0.6205], ["H", "8f", 0.0295, 0.0524, 0.4378], ["H", "8f", 0.0355, 0.222, 0.2363], ["H", "8f", 0.1278, 0.4764, 0.2396], ["H", "8f", 0.1383, 0.2193, 0.6016], ["H", "8f", 0.2028, 0.1181, 0.2201], ["H", "8f", 0.2423, 0.1711, 0.8979], ["O", "8f", 0.0635, 0.2676, 0.8488], ["O", "8f", 0.0684, 0.3891, 0.0403], ["N", "8f", 0.1923, 0.0116, 0.5072]], "relaxed_in": "r²SCAN+rVV10", "starting_structure": "a measured one from the Crystallography Open Database"}, "values": {"r²SCAN_gap_without_the_coupling_eV": 3.49, "r²SCAN_gap_with_the_coupling_eV": 3.49, "valence_top_at": "Γ", "conduction_bottom_at": "zone-boundary point k = (0, 0, 0.5)", "valence_spin_splitting_meV": 0, "valence_spin_splitting_coefficient_α_eV_Å": 0, "conduction_spin_splitting_meV": 0, "conduction_spin_splitting_coefficient_α_eV_Å": 0}, "ground_state": {"method": "r²SCAN+rVV10", "program": "dft", "energy_above_hull_meV_per_atom": 224, "magnetic_order": "none"}, "notes_on_the_results": {"notes": ["Without the coupling, neither edge is a threefold level that lies clear of the other bands, so no split-off energy is given.", "The remaining notes are on the crystal's structure and ground state.", "Its volume ends 5% smaller than in the measured structure from which it began. The calculation leaves out thermal and zero-point expansion."]}, "run_times": {"this_property": ["r²SCAN single point, 2 runs (70 atoms): 7 s (25 k-points) and 14 s (80 k-points) on 16 vCPUs (AMD EPYC).", "r²SCAN single point with band energies, 2 runs (70 atoms, 25 k-points): 11 s (bands at 17 k-points) and 21 s (bands at 49 k-points) on 16 vCPUs (AMD EPYC).", "r²SCAN+SOC single point with band energies (70 atoms, 25 k-points, with a search for the band edges over many further k-points): 28 s on 16 vCPUs (AMD EPYC).", "Together these used 22 vCPU-minutes."]}}